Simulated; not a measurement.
{"formula": "Y3GaN", "space_group": "Pm-3m", "property": "surface energy and work function", "of": {"face": "(1 0 0)", "terminations": ["YGa, with Y2N at 2.37 Å beneath it as cut", "Y2N, with YGa at 2.37 Å beneath it as cut"]}, "method": {"name": "r²SCAN on a slab", "program": "dft", "known_error": "In our r²SCAN tests, work functions were 0.2 eV too low on average and up to 0.7 (37 faces of 16 crystals), and five elements' mean surface energies within 21% of measurement; compounds' are untested."}, "notes": ["The surface stress is rough: in our test on one face of a metal, it went from 0.8 to 1.9 N/m with the mesh and the thickness.", "The cut breaks 17.8 Y–Ga (3.35 Å), 17.8 Y–Y (3.35 Å) and 4.5 Y–N (2.37 Å) bonds per nm², for the two new faces together.", "The slab's two sides differ, so its energy and stress are their means, and any pair of numbers is in the order of the terminations.", "The slab is bare and stoichiometric. A learned potential (PET-OMat) chose its cut and starting positions, from which r²SCAN relaxed it, with its middle held. A reconstruction may have been missed, and no other thickness was tried."], "structure": {"cell": {"a": 4.737}, "sites": [["Y", "3c", 0, 0.5, 0.5], ["Ga", "1a", 0, 0, 0], ["N", "1b", 0.5, 0.5, 0.5]], "relaxed_in": "r²SCAN", "starting_structure": "a calculated one, made by putting other elements into a structure from the Materials Project or the Crystallography Open Database and relaxing it with the learned potential PET-OMat", "slab": {"atoms": 15, "thickness_A": 14.2, "surface_cell": {"a": 4.74, "b": 4.74, "gamma": 90.0}}}, "values": {"mean_surface_energy_J_per_m2": 1.14, "work_function_eV": [2.84, 3.19], "mean_tensile_surface_stress_averaged_over_directions_N_per_m": 1.6, "outer_atoms_move_out_from_slab_middle_A": [{"Y": 0.01, "Ga": -0.38}, {"Y": 0.09, "N": -0.04}]}, "ground_state": {"method": "r²SCAN", "program": "dft", "energy_above_hull_meV_per_atom": 0, "magnetic_order": "none"}, "run_times": {"this_property": ["The learned potential PET-OMat, first guess at the structure, which DFT may not use (5 atoms): 9 s on 4 vCPUs (Intel Xeon).", "The learned potential PET-OMat, screening and relaxations of candidate slabs, 3 runs (at most 112 atoms): from 57 s (1 face) to 2.7 min (7 faces) on 16 vCPUs (AMD EPYC), summing to 5.0 min.", "r²SCAN relaxation in a fixed cell (15 atoms, 64 k-points, cell with vacuum, 4 steps): 41 s on 4 vCPUs (Intel Xeon 6975P-C).", "r²SCAN relaxation in a fixed cell (25 atoms, 48 k-points, cell with vacuum, 5 steps): 5 s on one H100 GPU.", "r²SCAN relaxation in a fixed cell, 2 runs (cell with vacuum, 7 steps): 40 s (30 atoms, 36 k-points) and 1.9 min (60 atoms, 24 k-points) on 16 vCPUs (AMD EPYC).", "r²SCAN single point, 5 runs: from 12 s (5 atoms, 2,016 k-points) to 1.8 min (25 atoms, 108 k-points, cell with vacuum) on 4 vCPUs, summing to 3.6 min.", "r²SCAN single point, 3 runs: from 30 s (10 atoms, 1,080 k-points) to 68 s (60 atoms, 45 k-points, cell with vacuum) on 16 vCPUs (AMD EPYC), summing to 2.1 min.", "Together these used 2.9 vCPU-hours and 5 s of an H100.", "These runs were for 4 cuts of its faces together."]}}